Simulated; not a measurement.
{"formula": "BiAuCl6", "space_group": "P-1", "property": "spin–orbit splittings at the band edges", "method": {"name": "r²SCAN with spin–orbit coupling", "program": "dft", "known_error": "In our tests on 11 semiconductors with no atom heavier than tellurium, r²SCAN's split-off energies were typically 5% under the measured ones (in Carrier and Wei, arXiv:cond-mat/0403409), while its gaps are usually too narrow, and its spin splittings have had only one test against measurement (Sakano et al., arXiv:1205.3005)."}, "notes": ["The bands, and so the gap, were made self-consistent with spin–orbit coupling, with no atom moved.", "The crystal has an inversion, which with time reversal keeps every level twofold, so no band's spins are split.", "Coordinates of k are in the reciprocal axes of the conventional cell.", "The remaining notes are on the crystal's structure and ground state.", "In our tests on compounds of Rh, Ir, Pd, Pt or Au with oxygen or a halogen, the gap in r²SCAN+rVV10 was typically 30 to 50% narrower than HSE06's, which may itself be too wide."], "structure": {"cell": {"a": 6.869, "b": 10.105, "c": 13.688, "alpha": 105.51, "beta": 94.56, "gamma": 109.81}, "sites": [["Bi", "2i", 0.0259, 0.6866, 0.1297], ["Bi", "2i", 0.4069, 0.0737, 0.3791], ["Au", "1a", 0, 0, 0], ["Au", "1h", 0.5, 0.5, 0.5], ["Au", "2i", 0.2987, 0.6358, 0.7672], ["Cl", "2i", 0.0114, 0.942, 0.2754], ["Cl", "2i", 0.0472, 0.4661, 0.2176], ["Cl", "2i", 0.2249, 0.2857, 0.4896], ["Cl", "2i", 0.2427, 0.9522, 0.5146], ["Cl", "2i", 0.246, 0.9024, 0.0342], ["Cl", "2i", 0.2575, 0.1995, 0.9767], ["Cl", "2i", 0.2503, 0.8445, 0.7537], ["Cl", "2i", 0.2688, 0.5657, 0.0206], ["Cl", "2i", 0.2714, 0.6209, 0.4983], ["Cl", "2i", 0.342, 0.4218, 0.7739], ["Cl", "2i", 0.3564, 0.2619, 0.2473], ["Cl", "2i", 0.4086, 0.8145, 0.261]], "relaxed_in": "r²SCAN+rVV10", "starting_structure": "a measured one from the Crystallography Open Database"}, "values": {"r²SCAN_gap_without_the_coupling_eV": 1.87, "r²SCAN_gap_with_the_coupling_eV": 1.84, "valence_top_at": "near k = (−0.42, 0.25, 0.29)", "conduction_bottom_at": "zone-boundary point k = (0.5, −0.5, 0.5)", "valence_spin_splitting_meV": 0, "valence_spin_splitting_coefficient_α_eV_Å": 0, "conduction_spin_splitting_meV": 0, "conduction_spin_splitting_coefficient_α_eV_Å": 0}, "ground_state": {"method": "r²SCAN+rVV10", "program": "dft", "energy_above_hull_meV_per_atom": 0, "magnetic_order": "none"}, "notes_on_the_results": {"notes": ["Without the coupling, neither edge is a threefold level that lies clear of the other bands, so no split-off energy is given."]}, "run_times": {"this_property": ["r²SCAN single point, 2 runs (32 atoms): 11 s (18 k-points) and 26 s (60 k-points) on 16 vCPUs (AMD EPYC).", "r²SCAN single point with band energies, 3 runs (32 atoms, 18 k-points): from 14 s (bands at 15 k-points) to 36 s (bands at 44 k-points) on 16 vCPUs (AMD EPYC), summing to 78 s.", "r²SCAN+SOC single point with band energies (32 atoms, 18 k-points, with a search for the band edges over many further k-points): 52 s on 16 vCPUs (AMD EPYC).", "Together these used 45 vCPU-minutes."]}}